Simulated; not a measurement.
{"formula": "SiC", "space_group": "P3m1", "property": "point defect", "of": {"defect": "B on Si's site", "site": ["Si", "1b", "1/3", "2/3", 0.2001]}, "method": {"name": "DD-RSH-CAM supercell at one k-point, with the atoms held where r²SCAN left them after a search in PBEsol, and corrected for its size", "program": "VASP 6.6.1, with our DFT code for the band gap and the permittivities, and pydefect 0.10.1 for the correction", "known_error": "Four deep acceptors' levels were 0.4 to 1.2 eV deeper than measured."}, "notes": ["Charges from +1 to −1 were calculated, in a supercell of 120 atoms whose images lie 10.7 Å apart. There, at one mean-value k-point, away from Γ, VASP relaxed ten defect structures with PBEsol, and then, with r²SCAN, the best at each charge that the defect held. A relaxation stops, often at its first step in the second functional, once it is predicted to gain under 4 meV more in the first or 8 meV in the second, and that gain is counted. One that runs out of steps may have up to 50 meV left. The size correction (after Kumagai and Oba) uses a static permittivity of 9.8 to 10.2 by axis. Of three sites it is on the one that is lowest at a charge of −1, by 0.03 and 0.11 eV in PBEsol. Its other charges were started only there, and on another site its levels may differ. Of the five sites that Si has, only three were calculated.", "The remaining notes are on the crystal's structure and ground state.", "The gap in r²SCAN is typically 20 to 30% too narrow, by our tests."], "caution": "Some of these results are doubtful; see the notes after them.", "structure": {"cell": {"a": 3.078, "c": 12.593}, "sites": [["Si", "1a", 0, 0, 0], ["Si", "1a", 0, 0, 0.4005], ["Si", "1b", "1/3", "2/3", 0.2001], ["Si", "1b", "1/3", "2/3", 0.6005], ["Si", "1c", "2/3", "1/3", 0.8003], ["C", "1a", 0, 0, 0.15], ["C", "1a", 0, 0, 0.5509], ["C", "1b", "1/3", "2/3", 0.3505], ["C", "1b", "1/3", "2/3", 0.7505], ["C", "1c", "2/3", "1/3", 0.9503]], "relaxed_in": "r²SCAN", "starting_structure": "a calculated one from the Materials Project"}, "values": {"stable_charges": null, "transition_levels": null}, "ground_state": {"method": "r²SCAN", "program": "our DFT code", "energy_above_hull_meV_per_atom": 0, "magnetic_order": "none"}, "notes_on_the_results": {"notes": ["VASP then ran DD-RSH-CAM on three of the defect's structures and on the perfect cell, with the atoms held. Those are the states that were stable in r²SCAN or might become so, and the hybrid hasn't tested any other charge. The valence-band top is the perfect cell's highest level, moved by r²SCAN's step from its k-point to the true top, and the gap of 2.9 eV is DD-RSH-CAM's by our DFT code. DD-RSH-CAM's share of exact exchange falls from 100% at short range to 15% at long range, which is the inverse of the crystal's electronic permittivity, and is half way between at 0.3 Å.", "Its levels in DD-RSH-CAM aren't settled, since at a charge of 0 a carrier has a wide orbital, which in so small a cell gains up to 0.3 eV too much by exchange with itself.", "Counting from the valence-band top, the study from r²SCAN's energies, in HSE06's gap of 2.6 eV, has (0/−1) at 0.41 eV. That puts (0/−1) 2.23 eV below HSE06's conduction-band bottom. That study's energy at a charge of 0 isn't plain r²SCAN's, whose self-interaction tends to spread a carrier. The trapped hole's energy is taken from its orbital, as calculated in the same structure without that carrier.", "These further numbers aren't settled. By DD-RSH-CAM's own states, at 0 and −1, (0/−1) lies 0.48 eV above the valence-band top. The energy of so spread a hole depends on the cell. At its one k-point, the perfect crystal's highest filled level lies 0.19 eV below the valence-band top, and the hole gains up to 0.25 eV by exchange with itself.", "Another form of this crystal is 1 meV per atom lower, so this one may be unstable to a distortion that this supercell can't hold.", "The remaining notes are on the crystal's structure and ground state.", "Another structure of this formula is level with the crystal within the error of its estimate. The estimate rests on a stored DFT result in VASP's r²SCAN, shifted by a fit to the scale of our DFT code's r²SCAN. Only the shift depends on a structure that a learned potential relaxed."]}, "run_times": {"this_property": ["Our DFT code, r²SCAN DFPT permittivity and Born charges with their ground state (10 atoms, 144 k-points, further k-points of its own for the field's response): 10 s on 16 vCPUs (AMD EPYC).", "Our DFT code, RPA@r²SCAN dielectric matrix at one q-point with its ground state (10 atoms, 9 k-points, 928 empty bands, 150 eV screening cutoff): 17 s on 16 vCPUs (AMD EPYC).", "Our DFT code, DD-RSH-CAM single point (10 atoms, 144 k-points): 21 s on 16 vCPUs (AMD EPYC).", "Our DFT code, DD-RSH-CAM's screened stand-in single point with band energies (10 atoms, 144 k-points, bands at 1 k-point): 26 s on 16 vCPUs (AMD EPYC).", "Our DFT code, r²SCAN single point (10 atoms, 144 k-points): 7 s on 4 vCPUs (AMD EPYC).", "Our DFT code, HSE06 single point with band energies (10 atoms, 144 k-points, bands at 1 k-point): 27 s on 16 vCPUs (AMD EPYC).", "Our DFT code, r²SCAN single point with band energies (10 atoms, 225 k-points, bands at 4 k-points): 5 s on 4 vCPUs (AMD EPYC).", "Our DFT code, r²SCAN DFPT Γ-point phonons, permittivity and Born charges with their ground state (10 atoms, 144 k-points, further k-points of its own for the field's response): 15 s on 16 vCPUs (AMD EPYC).", "pydefect, finite-size charge corrections, 14 runs: 2 to 5 s each on 4 vCPUs (AMD EPYC), summing to 41 s.", "Its runs, timed or not, include those on the perfect crystal, and the semilocal search for the defect's structures."]}}